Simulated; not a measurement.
{"formula": "Sc4O", "space_group": "Pm-3m", "property": "orbital make-up of the electronic states", "method": {"name": "r²SCAN, with Löwdin's projections of the states", "program": "our DFT code", "known_error": "In our tests on 61 crystals, our DFT code and VASP agreed within 0.05 eV on a centre and 1 point on a share nine times in ten, but another choice of orbitals often changes a share by 10 to 60% of itself, and typically moves a centre by 0.1 eV, or by 0.3 for an early metal's d and 0.7 for a metal's p."}, "notes": ["Our DFT code projects the states on free atoms' orbitals, made orthogonal by Löwdin's method, and our own script averages over energy, so counts and shares are approximate.", "A shell's centre is the mean energy of the middle 80% of its filled states, over all its element's atoms, and its marks are the means around their 10% and 90% points. Its count includes its share of the bonds, so a formally empty shell has one too.", "What a shell has below the lowest energy that is counted, as in the 2s bands of N, O and F, is left out, so its count can be short.", "Energies are from the Fermi level, and states are counted down to −12 eV. A shell may have gaps between its marks, so its centre is a mean and needn't be a level. Weight in a distant band can pull a mark far out, and the centre too.", "Densities of states are of both spins, and are converged to about 5%, except beside narrow peaks and in dips. Those at the Fermi level are averaged over about 0.1 eV, so beside a steep edge they take in its tail.", "The rest of the states lies in shells that aren't named, such as most elements' outer s, or in no orbital, as between the atoms. Most metals' empty p shells aren't projected on, so their neighbours' counts and shares take in part of that weight.", "The d shell of Sc is wide enough to take in part of the neighbours' states, so its weight in the filled states and at the Fermi level can be too high.", "The remaining notes are on the crystal's structure and ground state.", "r²SCAN can give a metal moments that are too large, or that the real one lacks, and can choose the wrong order."], "caution": "The crystal's structure or ground state is in some doubt; see the notes after the results.", "structure": {"cell": {"a": 4.568}, "sites": [["Sc", "1a", 0, 0, 0], ["Sc", "3c", 0, 0.5, 0.5], ["O", "1b", 0.5, 0.5, 0.5]], "relaxed_in": "r²SCAN", "starting_structure": "a calculated one from the Alexandria database"}, "values": {"filled_shells": {"Sc 3d": {"electrons_per_atom": 1.8, "centre_eV": -1.24, "lower_mark_eV": -4.6, "upper_mark_eV": -0.3}, "O 2p": {"electrons_per_atom": 5.0, "centre_eV": -6.25, "lower_mark_eV": -6.8, "upper_mark_eV": -5.4}}, "states_at_the_fermi_level_per_eV_per_atom": 0.6, "mean_states_per_eV_per_atom_in_ranges_from_the_fermi_level": {"−1.5 to 0 eV": 0.83, "−0.3 to 0 eV": 0.45, "0 to 0.3 eV": 0.89, "0 to 1.5 eV": 1.11}, "shares_at_the_fermi_level_percent": {"Sc 3d": 91, "O 2p": 1, "the rest": 8}, "states_at_the_fermi_level_per_eV_per_atom_of_its_element": {"Sc 3d": 0.68, "O 2p": 0.027}}, "ground_state": {"method": "r²SCAN", "program": "our DFT code", "energy_above_hull_meV_per_atom": 88, "magnetic_order": "ferromagnetic"}, "notes_on_the_results": {"notes": ["Within 1.5 eV of the Fermi level the density of states, per eV and atom and averaged over about 0.1 eV, is highest (1.69) at the upper end of that range. Within 1.5 eV of the Fermi level it is lowest (0.41) at −0.20 eV.", "The remaining notes are on the crystal's structure and ground state.", "Another structure of this formula, one from Alexandria in space group Cmce, lies 68 meV per atom below the crystal."]}, "run_times": {"this_property": ["Our DFT code, r²SCAN single point with density of states (5 atoms, 8×8×8 k-mesh, 15×15×15 k-mesh for the density of states, spin-polarised): 26 s on 4 vCPUs (AMD EPYC)."]}}